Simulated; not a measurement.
{"formula": "Ho", "space_group": "P6_3/mmc", "property": "relaxed structure and ground state", "method": {"name": "vdW-DF3-opt2", "program": "VASP 6.6.1", "in_general": "The crystal is relaxed with density functional theory in VASP, a plane-wave PAW code, using vdW-DF3-opt2, a nonlocal van der Waals functional, with spin. DFT starts from a learned potential's guess (PET-MAD or PET-OMat) where that lies near the starting structure, and from the starting structure too where the guess goes far. A few collinear magnetic orders are tried wherever a moment survives, and the relaxation keeps the starting symmetry unless such an order lowers it. All this is at 0 K, for perfectly ordered crystals, without zero-point energy, spin–orbit coupling or a Hubbard U. VASP gives the energies, forces and stresses, and our own optimiser moves the atoms and the cell, with the stress corrected for the finite cutoff.", "caveats": ["Holding 4f in the core can leave false steps in formation energy against La and Lu, which keep it in the valence. We haven't measured them in vdW-DF3-opt2. A frozen 4f shell overstates the lanthanides' contraction. In our r²SCAN tests against measured cells, insulators' volumes were typically 2% too large with Pr or Nd and 1 to 2% too small with Dy to Tm, against 0.5% too large with Y, La or Lu.", "Our PAW files hold the 4f electrons of Ho in the core, as those of a trivalent ion, so its 4f moments and levels are left out unless a method treats that shell by name."]}, "notes": ["Ho is calculated as trivalent, with its 4f electrons held in the core, so their moment and levels are left out.", "Holding 4f in the core can leave false steps in formation energy against La and Lu, which keep it in the valence. We haven't measured them in vdW-DF3-opt2. A frozen 4f shell overstates the lanthanides' contraction. In our r²SCAN tests against measured cells, insulators' volumes were typically 2% too large with Pr or Nd and 1 to 2% too small with Dy to Tm, against 0.5% too large with Y, La or Lu."], "values": {"volume_Å3_per_atom": 29.86, "density_g_per_cm3": 9.17, "formation_energy_eV_per_atom": 0.0, "band_gap_eV": 0.0, "magnetic_order_without_4f_moments": "none"}, "structure": {"cell": {"a": 3.538, "c": 5.508}, "sites": [["Ho", "2c", "1/3", "2/3", 0.25]], "relaxed_in": "vdW-DF3-opt2", "starting_structure": "a measured one from the Crystallography Open Database", "before_relaxation": {"space_group": "P6_3/mmc", "cell": {"a": 3.577, "c": 5.616}, "sites": [["Ho", "2c", "1/3", "2/3", 0.25]]}}, "measured": ["Measured at an unlisted temperature: a = 3.577 Å and c = 5.616 Å (Spedding et al., Acta Crystallographica, 1956; COD 9010994). The relaxed volume is 4.0% smaller."], "notes_on_the_results": {"notes": ["Relaxed Ho: space group P6_3/mmc, 2 atoms in the primitive cell, 29.86 Å³ per atom, 9.17 g/cm³", "Neighbours: Ho has 12 Ho (6 at 3.43 and 6 at 3.54 Å) [anticuboctahedron].", "Formation energy: 0.000 eV per atom, from hcp Ho (space group P6_3/mmc).", "Magnetism: no moments. No lower state came from starting with parallel or opposed spins. Ho's 4f moment is left out, since its 4f electrons are held in the core.", "Band gap (vdW-DF3-opt2): none, so it is a metal. The density of states at the Fermi level, averaged over about 0.1 eV, is 1.77 per eV per atom."]}, "run_times": {"this_calculation": ["VASP, vdW-DF3-opt2 single point, 7 runs (light settings): from 12 s (2 atoms, 847 k-points) to 78 s (4 atoms, 504 k-points, spin-polarised) on 16 vCPUs (AMD EPYC), summing to 3.8 min.", "The learned potential PET-OMat, finite-difference Hessian to precondition DFT's relaxation, 2 runs (2 atoms): 8 to 9 s each on 4 vCPUs (AMD EPYC).", "VASP, vdW-DF3-opt2 relaxation, 2 runs (2 atoms): 37 s (847 k-points, 3 steps) and 74 s (2,250 k-points, 4 steps) on 16 vCPUs (AMD EPYC).", "VASP, vdW-DF3-opt2 single point with band energies (2 atoms, 847 k-points, bands at 174 k-points): 21 s on 16 vCPUs (AMD EPYC).", "Together these used 98 vCPU-minutes."]}}